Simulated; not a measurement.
{"formula": "Sr2Mg3Zn2", "space_group": "C2/m", "property": "orbital make-up of the electronic states", "method": {"name": "r²SCAN, with Löwdin's projections of the states", "program": "our DFT code", "known_error": "In our tests on 61 crystals, our DFT code and VASP agreed within 0.05 eV on a centre and 1 point on a share nine times in ten, but another choice of orbitals often changes a share by 10 to 60% of itself, and typically moves a centre by 0.1 eV, or by 0.3 for an early metal's d and 0.7 for a metal's p."}, "notes": ["Our DFT code projects the states on free atoms' orbitals, made orthogonal by Löwdin's method, and our own script averages over energy, so counts and shares are approximate.", "A shell's centre is the mean energy of the middle 80% of its filled states, over all its element's atoms, and its marks are the means around their 10% and 90% points. Its count includes its share of the bonds, so a formally empty shell has one too.", "In our tests against measurement (in arXiv:1505.05245 and arXiv:2007.11150), r²SCAN put the d states of Zn and Cd 1.6 to 3.2 eV too high.", "Energies are from the Fermi level, and states are counted down to −17 eV. A shell may have gaps between its marks, so its centre is a mean and needn't be a level. Weight in a distant band can pull a mark far out, and the centre too.", "Densities of states are of both spins, and are converged to about 5%, except beside narrow peaks and in dips. Those at the Fermi level are averaged over about 0.1 eV, so beside a steep edge they take in its tail.", "The empty d shell of Sr is projected on for the shares, and not for the counts.", "The d shell of Sr is wide enough to take in part of the neighbours' states, so its weight at the Fermi level can be too high."], "caution": "Some of these results are doubtful; see the notes after them.", "structure": {"cell": {"a": 11.678, "b": 4.596, "c": 8.053, "beta": 118.36}, "sites": [["Sr", "4i", 0.3634, 0, 0.2255], ["Mg", "2a", 0, 0, 0], ["Mg", "4i", 0.145, 0, 0.4315], ["Zn", "4i", 0.3596, 0, 0.7982]], "relaxed_in": "r²SCAN", "starting_structure": "a calculated one from the Alexandria database"}, "values": {"filled_shells": {"Zn 3d": {"electrons_per_atom": 10.0, "centre_eV": -7.33, "lower_mark_eV": -7.4, "upper_mark_eV": -7.3}}, "states_at_the_fermi_level_per_eV_per_atom": 0.63, "mean_states_per_eV_per_atom_in_ranges_from_the_fermi_level": {"−1.5 to 0 eV": 0.49, "−0.3 to 0 eV": 0.58, "0 to 0.3 eV": 0.64, "0 to 1.5 eV": 0.6}, "shares_at_the_fermi_level_percent": {"Sr 4d": 46, "the rest": 54}, "states_at_the_fermi_level_per_eV_per_atom_of_its_element": {"Sr 4d": 1.0, "Zn 3d": 0.006}}, "ground_state": {"method": "r²SCAN", "program": "our DFT code", "energy_above_hull_meV_per_atom": 17, "magnetic_order": "none"}, "notes_on_the_results": {"notes": ["Within 1.5 eV of the Fermi level the density of states, per eV and atom and averaged over about 0.1 eV, is highest (0.67) at +1.35 eV. Within 1.5 eV of the Fermi level it is lowest (0.36) at the lower end of that range.", "The rest of the states lies in shells that aren't named, such as most elements' outer s, or in no orbital, as between the atoms. At the Fermi level it is so large that the named shells are a poor description. Most metals' empty p shells aren't projected on, so their neighbours' counts and shares take in part of that weight."]}, "run_times": {"this_property": ["Our DFT code, r²SCAN single point with density of states, 2 runs (7 atoms, 9×9×9 k-mesh, 17×17×17 k-mesh for the density of states): 64 to 65 s each on 16 vCPUs (AMD EPYC).", "Of these, the runs added for the analysis of the shells (methods run: r²SCAN) used 17 vCPU-minutes.", "Of these, the runs added for the analysis of the Fermi level (methods run: r²SCAN) used 17 vCPU-minutes.", "A calculation may also rest on runs that weren't added for it."]}}